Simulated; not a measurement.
{"formula": "Ag2ZnSiS4", "space_group": "Pmn2_1", "property": "point defect", "of": {"defect": "Ag vacancy"}, "method": {"name": "DD-RSH-CAM supercell at one k-point, with the atoms held where r²SCAN left them after a search in PBEsol, and corrected for its size", "program": "VASP 6.6.1, with our DFT code for the band gap and the permittivities, and pydefect 0.10.1 for the correction"}, "notes": ["Charges from +1 to −1 were calculated, in a supercell of 48 atoms whose images lie 9.5 Å apart. There, at one mean-value k-point, away from Γ, VASP relaxed seven defect structures with PBEsol, and then, with r²SCAN, the best at each charge that the defect held. A relaxation stops, often at its first step in the second functional, once it is predicted to gain under 4 meV more in the first or 8 meV in the second, and that gain is counted. One that runs out of steps may have up to 50 meV left. The size correction (after Kumagai and Oba) uses a static permittivity of 7.9 to 8.8 by axis.", "The remaining notes are on the crystal's structure and ground state.", "r²SCAN puts Cu's and Ag's filled d levels too high, so such a compound's gap is typically 0.6 to 1.1 eV too narrow, and can close."], "caution": "Some of these results are doubtful; see the notes after them.", "values": {"host_band_gap_eV": 3.06, "stable_charges": [1, -1], "transition_levels": [{"charges": "+1/-1", "above_valence_band_eV": 0.49, "below_conduction_band_eV": 2.57}]}, "structure": {"cell": {"a": 7.321, "b": 7.045, "c": 6.444}, "sites": [["Ag", "4b", 0.2395, 0.1662, 0], ["Zn", "2a", 0, 0.3614, 0.4809], ["Si", "2a", 0, 0.6637, 0.9849], ["S", "2a", 0, 0.3909, 0.8452], ["S", "2a", 0, 0.6522, 0.3152], ["S", "4b", 0.2387, 0.8196, 0.8904]], "relaxed_in": "r²SCAN", "starting_structure": "a calculated one from the Open Quantum Materials Database"}, "ground_state": {"method": "r²SCAN", "program": "our DFT code", "energy_above_hull_meV_per_atom": 14, "magnetic_order": "none"}, "notes_on_the_results": {"notes": ["VASP then ran DD-RSH-CAM on three of the defect's structures and on the perfect cell, with the atoms held. Those are the states that were stable in r²SCAN or might become so, and the hybrid hasn't tested any other charge. The valence-band top is the perfect cell's highest level, moved by r²SCAN's step from its k-point to the true top, and the gap of 3.1 eV is DD-RSH-CAM's by our DFT code. DD-RSH-CAM's share of exact exchange falls from 100% at short range to 17% at long range, which is the inverse of the crystal's electronic permittivity, and is half way between at 0.4 Å.", "As the Fermi level rises through the gap, the defect's charge goes from +1 to −1. (+1/−1) lies 0.49 eV above the valence-band top and 2.57 eV below the conduction-band bottom. It takes more than one electron at once (negative U), and there the charge 0 lies 0.17 eV higher.", "Counting from the valence-band top, the study from r²SCAN's energies, in HSE06's gap of 2.5 eV, has (+1/0) not settled; (0/−1) not settled. Not all of that study's levels are settled.", "At a charge of −1, its 4 nearest S (at first 2.52 to 2.59 Å away) move about 0.1 Å inwards. At a charge of +1, its 4 nearest S (at first 2.52 to 2.59 Å away) move by 0.1 to 0.4 Å inwards, and two S have formed a bond of 2.13 Å.", "The remaining notes are on the crystal's structure and ground state.", "The crystal lies 14 meV per atom above another structure of this formula, one from the Materials Project in space group Pc."], "on_the_method": {"known_error": "This sort of defect wasn't checked systematically, but donors' levels deeper than 0.1 eV were 0.4 eV from measured ones on average, and anion vacancies' 0.2 eV."}}, "run_times": {"this_property": ["Our DFT code, r²SCAN DFPT permittivity and Born charges with their ground state (16 atoms, 48 k-points, 150-point k-mesh for the density and further k-points of its own for the field's response): 85 s on 16 vCPUs (AMD EPYC).", "Our DFT code, RPA@r²SCAN dielectric matrix at one q-point with its ground state (16 atoms, 2 k-points, 1,386 empty bands, 150 eV screening cutoff): 43 s on 16 vCPUs (AMD EPYC).", "Our DFT code, DD-RSH-CAM single point (16 atoms, 36 k-points): 2.0 min on 16 vCPUs (Intel Xeon).", "Our DFT code, r²SCAN single point (16 atoms, 36 k-points): 12 s on 4 vCPUs (AMD EPYC).", "Our DFT code, HSE06 single point (16 atoms, 36 k-points): 84 s on 16 vCPUs (AMD EPYC).", "Our DFT code, r²SCAN single point with band energies (16 atoms, 54 k-points, bands at 4 k-points): 16 s on 4 vCPUs (AMD EPYC).", "Our DFT code, r²SCAN DFPT Γ-point phonons, permittivity and Born charges with their ground state (16 atoms, 48 k-points, 150-point k-mesh for the density and further k-points of its own for the field's response): 2.2 min on 16 vCPUs (AMD EPYC).", "pydefect, finite-size charge corrections, 16 runs: 1 to 3 s each on 4 vCPUs (AMD EPYC), summing to 31 s.", "Its runs, timed or not, include those on the perfect crystal, and the semilocal search for the defect's structures."]}}